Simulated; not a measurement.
{"formula": "K2NaThF8", "space_group": "Pmmm", "property": "band gap", "method": {"name": "HSE06, without phonons or spin–orbit coupling, but for the values that name the coupling", "program": "dft", "known_error": "We have no test on such magnets, and in our tests on 44 magnetic insulators of 3d metals HSE06 missed the measured gap by 0.7 eV on average."}, "notes": ["The least direct gap is taken within one spin.", "That is with the moments along c, and is only an estimate, since a magnet's band edges may be other states in the two methods.", "Coordinates of k are in the reciprocal axes of the conventional cell.", "The remaining notes are on the crystal's structure and ground state.", "r²SCAN can choose the wrong magnetic order, or give one to a crystal that really has none."], "caution": "The crystal's structure or ground state is in some doubt; see the notes after the results.", "structure": {"cell": {"a": 4.209, "b": 5.941, "c": 7.843}, "sites": [["K", "2q", 0, 0, 0.2388], ["Na", "1f", 0.5, 0.5, 0], ["Th", "1h", 0.5, 0.5, 0.5], ["F", "2m", 0, 0.3351, 0], ["F", "2n", 0, 0.2897, 0.5], ["F", "4v", 0.5, 0.2686, 0.2712]], "relaxed_in": "r²SCAN", "starting_structure": "a calculated one from the Alexandria database"}, "values": {"band_gap_eV": 3.95, "gap_type": "indirect, but nearly direct", "valence_top_at": "zone-boundary point k = (0, 0, 0.5)", "conduction_bottom_at": "zone-boundary point k = (0, 0.5, 0.5)", "least_direct_gap_eV": 3.96, "least_direct_gap_at": "zone-boundary point k = (0, 0.5, 0)", "band_gap_with_spin_orbit_eV": 3.89, "sizes_of_the_largest_moments_within_atomic_spheres_μB": {"F": 0.48}}, "ground_state": {"method": "r²SCAN", "program": "dft", "energy_above_hull_meV_per_atom": 45, "band_gap_eV": 2.07, "band_gap_with_spin_orbit_eV": 2.0, "magnetic_order": "ferromagnetic", "kind_of_order_is_decided_in_this_method": false}, "notes_on_the_results": {"notes": ["Both edges belong to the minority spin.", "The gap with spin–orbit coupling is HSE06's, less the 0.06 eV that the coupling takes from the gap in r²SCAN on this structure.", "The remaining notes are on the crystal's structure and ground state.", "The magnetic order is undecided, since the lowest states are too close to rank with confidence."]}, "run_times": {"this_property": ["HSE06 single point with band energies (12 atoms, 54 k-points, bands at 6 k-points, spin-polarised): 22 s on 16 vCPUs (Intel Xeon)."]}}